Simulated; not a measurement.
{"material": "amorphous Si₀.₈Zn₀.₂O₁.₈ on monolayer WSe₂", "family": "amorphous insulators on monolayer channels", "design": {"channel": "WSe2", "host": "Si", "guest": "Zn", "share": 0.2, "nitrogen": 0}, "what": "one periodic stack of amorphous Si₀.₈Zn₀.₂O₁.₈ and monolayer WSe₂, with two interfaces", "formula": "W12Zn10H8O94Se24Si40", "method": "A stack is periodic, with one perfect trigonal prismatic sheet of 12 formula units between the two faces of a film of the insulator. The film was melted and quenched alone by the learned potential PET-MAD, with every mass set to 25 u, and four hydrogens on each face, which extra anions balance (two H₂O in an oxide). Restraints kept it within 21 Å, the anions apart, and each hydrogen on an anion near its face. That potential, with D3's dispersion, laid the sheet on the film and set the stack's height. Then r²SCAN+rVV10 relaxed its atoms for up to about eight steps at Γ, and r²SCAN at one other k-point lined up the sheet and the film's middle by the potentials at their atoms. The insulator's edges are medians over 6 cells of the glass alone, which PET-MAD quenched and r²SCAN relaxed. They are from PBE0 with 1/ε∞ of exact exchange, in one snapshot of PET-MAD's zero-point and 300 K vibrations. The sheet is cut from the 2H crystal, as r²SCAN+rVV10 relaxes that. Its edges are the free sheet's in HSE06, each moved as spin–orbit coupling moves r²SCAN's. The code is our DFT code, but for the crystal, the spin–orbit shifts and the glass's ε∞, which are VASP's.", "check_against_measurements": {"summary": "This method failed its check, against 20 barriers for holes by photoemission on MoS₂ and WS₂ of one or more layers. A change of insulator was 1.31 eV off (root mean square), where 0.5 was allowed and predicting no change gives 1.28. The values were 1.0 eV off, and the worst, one each of TiO₂ and ZnO, 2.5 eV. Three changes of channel on silica were 0.95 eV off, against 0.57. Six conduction edges by internal photoemission were from 0.4 eV too low to 1.4 eV too high. These figures are from before hydrogen was tethered to the anions in the melt. The channel's gap, which the barrier for electrons subtracts, is unchecked, as are the density, the permittivity and the bonds.", "properties": {}}, "caveats": ["The barriers rest on the dipoles of the film's faces, which the potential and the assumed amount of hydrogen set, and the standard errors leave that out. The potential feels no long-range field, and nothing keeps a film unpolarised. So a stack's barriers are for the film's middle, between faces whose own can differ by 2 eV. An insulator that is grown on a sheet may meet it quite differently, and its screening of the sheet's gap isn't included.", "A stack has a gap if r²SCAN gives it over 0.3 eV at its one k-point. The others are averaged in, and the mean is unsound if they are the majority.", "By our own rule, a cell is partly crystallised if its cations' strongest Bragg peak is over half a perfect crystal's. Glassy ones have 0.15 to 0.4 of it, and some lie between.", "The hybrid's gaps of these glasses can miss those of real films by about 2 eV either way. Silica's is 9.9 eV against a measured 8.9 (Afanas'ev and Stesmans, 2000).", "The quick quench leaves defects in some films, such as molecules of water, or silicon with under four anions."], "against_photoemission": "This very pair wasn't compared. In the check's SiO₂ on multilayer WSe₂, the insulator's conduction edge over the channel's valence edge is 0.41 eV below one group's measured value. This design may miss by another amount.", "this_stack": {"electron_barrier_ev": 1.922, "hole_barrier_ev": 4.596, "r2scan_gap_at_one_k_point_ev": 2.214}, "mean_of_all_stacks": {"electron_barrier_ev": 1.628, "hole_barrier_ev": 4.891, "percent_with_a_gap": 100.0}, "partly_crystallised": false, "strongest_bragg_peak_of_the_cations": 0.191, "closest_pair_across_without_hydrogen": {"atoms": "Se–Zn", "angstrom": 2.88}, "hydrogens_on_no_anion": 0, "oxygens_with_two_or_more_hydrogens": 1, "silicons_with_under_four_anions": 0, "quench_ps": 14.1, "structure_from_learned_potential": {"lattice_angstrom": [[11.424, 0.0, 0.0], [-5.712, 9.894, 0.0], [0.0, 0.0, 26.637]], "sites_fractional": [["W", 0.1826, 0.683, 0.058], ["Se", 0.8472, 0.3495, 0.9972], ["Se", 0.8485, 0.3487, 0.12], ["W", 0.3484, 0.0157, 0.0571], ["Se", 0.016, 0.683, 0.9961], ["Se", 0.0158, 0.683, 0.1208], ["W", 0.1811, 0.1822, 0.0563], ["Se", 0.8497, 0.8487, 0.9952], ["Se", 0.8483, 0.8488, 0.1197], ["W", 0.3487, 0.5162, 0.0563], ["Se", 0.0143, 0.1827, 0.9939], ["Se", 0.0157, 0.182, 0.1196], ["W", 0.5153, 0.8491, 0.0575], ["Se", 0.1809, 0.5163, 0.9948], ["Se", 0.1834, 0.5154, 0.1194], ["W", 0.515, 0.3497, 0.0558], ["Se", 0.1815, 0.0146, 0.9945], ["Se", 0.1828, 0.0178, 0.1196], ["W", 0.6819, 0.6823, 0.0573], ["Se", 0.348, 0.3492, 0.9934], ["Se", 0.3483, 0.3496, 0.1181], ["W", 0.8486, 0.0155, 0.0572], ["Se", 0.5165, 0.684, 0.9944], ["Se", 0.5143, 0.6812, 0.1195], ["W", 0.6803, 0.1804, 0.0576], ["Se", 0.3484, 0.8485, 0.995], ["Se", 0.3493, 0.8502, 0.1201], ["W", 0.8486, 0.5176, 0.0584], ["Se", 0.5151, 0.1811, 0.9942], ["Se", 0.5146, 0.1843, 0.1186], ["W", 0.0159, 0.8497, 0.0579], ["Se", 0.6845, 0.5171, 0.9945], ["Se", 0.6787, 0.5142, 0.1192], ["W", 0.0161, 0.3487, 0.0576], ["Se", 0.6815, 0.0149, 0.9948], ["Se", 0.682, 0.0149, 0.12], ["O", 0.1643, 0.2996, 0.6145], ["Zn", 0.0962, 0.3866, 0.5115], ["Si", 0.3135, 0.0396, 0.6765], ["Si", 0.0589, 0.5842, 0.4365], ["O", 0.3957, 0.8297, 0.4978], ["O", 0.9188, 0.265, 0.5367], ["O", 0.7282, 0.2092, 0.6598], ["O", 0.2737, 0.4963, 0.5491], ["Si", 0.3924, 0.1545, 0.266], ["O", 0.5729, 0.3248, 0.6486], ["Si", 0.682, 0.7291, 0.6561], ["Si", 0.7147, 0.3391, 0.6686], ["O", 0.7391, 0.3625, 0.7277], ["O", 0.9582, 0.392, 0.8887], ["Zn", 0.5897, 0.8886, 0.4797], ["O", 0.9982, 0.8481, 0.6394], ["O", 0.2331, 0.5591, 0.3161], ["O", 0.0551, 0.2702, 0.7058], ["O", 0.1755, 0.8055, 0.5476], ["O", 0.2592, 0.3751, 0.4071], ["O", 0.3301, 0.7298, 0.8069], ["O", 0.4592, 0.0915, 0.2284], ["Zn", 0.0837, 0.3206, 0.8698], ["Si", 0.7695, 0.1891, 0.5118], ["O", 0.0219, 0.4116, 0.6351], ["Si", 0.0359, 0.2807, 0.6467], ["Zn", 0.9474, 0.1049, 0.5288], ["Si", 0.6993, 0.6515, 0.2528], ["Si", 0.9252, 0.8547, 0.5881], ["O", 0.247, 0.5102, 0.8631], ["O", 0.5553, 0.5287, 0.8844], ["O", 0.7625, 0.2199, 0.4526], ["O", 0.5499, 0.7395, 0.6634], ["O", 0.9012, 0.9625, 0.3009], ["O", 0.1938, 0.841, 0.8789], ["Zn", 0.003, 0.1477, 0.3136], ["Si", 0.7483, 0.0849, 0.6469], ["Si", 0.1419, 0.2221, 0.4253], ["Si", 0.9436, 0.5012, 0.8507], ["O", 0.6738, 0.2362, 0.5413], ["O", 0.4946, 0.23, 0.312], ["O", 0.25, 0.7979, 0.3071], ["O", 0.1926, 0.8955, 0.6998], ["O", 0.0973, 0.5263, 0.233], ["O", 0.8032, 0.8763, 0.8773], ["Si", 0.3944, 0.7069, 0.66], ["O", 0.3485, 0.3803, 0.3173], ["O", 0.4898, 0.3728, 0.391], ["Si", 0.1967, 0.156, 0.8251], ["O", 0.6852, 0.3171, 0.3772], ["O", 0.7614, 0.6955, 0.3085], ["O", 0.0069, 0.2708, 0.8049], ["O", 0.3837, 0.7908, 0.6132], ["O", 0.4265, 0.4238, 0.6054], ["O", 0.7939, 0.6033, 0.2227], ["O", 0.8293, 0.4682, 0.6391], ["Si", 0.8938, 0.9182, 0.828], ["O", 0.3991, 0.7578, 0.3766], ["Si", 0.0526, 0.7773, 0.677], ["O", 0.6962, 0.5398, 0.768], ["O", 0.4437, 0.1281, 0.4049], ["O", 0.9012, 0.8457, 0.3875], ["O", 0.8005, 0.4192, 0.8226], ["O", 0.4967, 0.6924, 0.4612], ["O", 0.2522, 0.0285, 0.2853], ["O", 0.6927, 0.402, 0.4706], ["O", 0.7348, 0.9977, 0.6968], ["Si", 0.6122, 0.3332, 0.5224], ["Si", 0.6925, 0.395, 0.7796], ["O", 0.4153, 0.0043, 0.5623], ["O", 0.9951, 0.554, 0.5614], ["O", 0.9189, 0.4593, 0.4176], ["O", 0.4946, 0.5973, 0.3724], ["Si", 0.3971, 0.435, 0.3737], ["O", 0.4392, 0.0169, 0.6596], ["Si", 0.5763, 0.4468, 0.6152], ["O", 0.6265, 0.9944, 0.6087], ["O", 0.5456, 0.5258, 0.2505], ["O", 0.3667, 0.7662, 0.7112], ["O", 0.2641, 0.0953, 0.6319], ["O", 0.0943, 0.2289, 0.4816], ["Zn", 0.3471, 0.1623, 0.5728], ["O", 0.7761, 0.8225, 0.6119], ["Si", 0.3152, 0.9008, 0.5179], ["Si", 0.8987, 0.8323, 0.3281], ["O", 0.9335, 0.6996, 0.7194], ["O", 0.2019, 0.2322, 0.7729], ["Zn", 0.376, 0.4475, 0.8763], ["O", 0.4382, 0.9848, 0.7778], ["O", 0.5752, 0.8505, 0.7702], ["O", 0.2806, 0.9785, 0.4758], ["O", 0.0769, 0.6627, 0.6516], ["O", 0.3673, 0.2663, 0.2369], ["O", 0.7356, 0.032, 0.5125], ["O", 0.9017, 0.1421, 0.6281], ["O", 0.9418, 0.62, 0.8825], ["Si", 0.9824, 0.5232, 0.621], ["O", 0.2222, 0.4784, 0.7641], ["Si", 0.1169, 0.3115, 0.7617], ["Zn", 0.6754, 0.7008, 0.8851], ["O", 0.7431, 0.7739, 0.7186], ["O", 0.1494, 0.5388, 0.4686], ["Si", 0.7195, 0.9071, 0.7438], ["Si", 0.2202, 0.5681, 0.8114], ["Si", 0.8139, 0.69, 0.753], ["Si", 0.7652, 0.3526, 0.4295], ["Zn", 0.3322, 0.634, 0.4963], ["Si", 0.0222, 0.6922, 0.5324], ["O", 0.3729, 0.1389, 0.7248], ["O", 0.9134, 0.7322, 0.5529], ["Si", 0.4187, 0.1197, 0.7795], ["Si", 0.4685, 0.955, 0.6101], ["O", 0.4509, 0.2504, 0.5192], ["O", 0.5507, 0.2632, 0.7954], ["O", 0.0515, 0.0219, 0.8365], ["O", 0.8384, 0.9773, 0.7835], ["Si", 0.1633, 0.4557, 0.2682], ["Si", 0.2964, 0.4462, 0.6024], ["O", 0.6563, 0.5795, 0.6511], ["Si", 0.2861, 0.0428, 0.4214], ["O", 0.2879, 0.4555, 0.2355], ["Si", 0.2573, 0.6915, 0.3466], ["O", 0.2169, 0.1339, 0.4245], ["O", 0.018, 0.6734, 0.4726], ["Zn", 0.844, 0.9712, 0.3976], ["O", 0.6514, 0.4566, 0.5631], ["Si", 0.1835, 0.8923, 0.3199], ["O", 0.6516, 0.8795, 0.4041], ["O", 0.0736, 0.5602, 0.8143], ["Si", 0.4263, 0.8386, 0.7651], ["O", 0.2248, 0.2597, 0.8718], ["O", 0.873, 0.7777, 0.8027], ["Si", 0.5149, 0.7309, 0.4014], ["Si", 0.3903, 0.4105, 0.2589], ["O", 0.7014, 0.7812, 0.226], ["O", 0.0529, 0.3065, 0.2822], ["O", 0.3076, 0.5483, 0.6481], ["Si", 0.5262, 0.2622, 0.3709], ["O", 0.3034, 0.0991, 0.8209], ["O", 0.0244, 0.8127, 0.3072], ["O", 0.1395, 0.6604, 0.3868], ["O", 0.0082, 0.1523, 0.3888], ["O", 0.21, 0.9308, 0.3786], ["O", 0.9952, 0.9914, 0.5585], ["H", 0.8735, 0.6216, 0.2413], ["H", 0.7653, 0.864, 0.2434], ["H", 0.1421, 0.6229, 0.2372], ["H", 0.5551, 0.1457, 0.2239], ["H", 0.0286, 0.7057, 0.8827], ["H", 0.2132, 0.9253, 0.8633], ["H", 0.9104, 0.3732, 0.9207], ["H", 0.2463, 0.8118, 0.8597]]}, "structure_after_r2scan": {"lattice_angstrom": [[11.424, 0.0, 0.0], [-5.712, 9.894, 0.0], [0.0, 0.0, 26.637]], "sites_fractional": [["W", 0.2084, 0.7723, 0.0534], ["Se", 0.8731, 0.4389, 0.9933], ["Se", 0.8763, 0.4397, 0.1166], ["W", 0.3758, 0.106, 0.0538], ["Se", 0.0423, 0.7743, 0.9913], ["Se", 0.0426, 0.7727, 0.1171], ["W", 0.2088, 0.2713, 0.0531], ["Se", 0.8773, 0.9411, 0.9913], ["Se", 0.8745, 0.9394, 0.1165], ["W", 0.3753, 0.6063, 0.0523], ["Se", 0.0429, 0.2714, 0.9902], ["Se", 0.0436, 0.2729, 0.1163], ["W", 0.5419, 0.9386, 0.0534], ["Se", 0.2074, 0.6065, 0.9901], ["Se", 0.2099, 0.6056, 0.1158], ["W", 0.5425, 0.4389, 0.0521], ["Se", 0.2087, 0.1037, 0.9909], ["Se", 0.2096, 0.1066, 0.1168], ["W", 0.7086, 0.7734, 0.0532], ["Se", 0.3745, 0.4381, 0.9899], ["Se", 0.3764, 0.4397, 0.115], ["W", 0.8759, 0.1065, 0.0537], ["Se", 0.5425, 0.7735, 0.9899], ["Se", 0.5411, 0.7713, 0.1159], ["W", 0.7069, 0.2713, 0.0543], ["Se", 0.3752, 0.9393, 0.9908], ["Se", 0.3751, 0.9382, 0.1162], ["W", 0.8764, 0.608, 0.0541], ["Se", 0.542, 0.2709, 0.9903], ["Se", 0.5414, 0.2744, 0.1164], ["W", 0.0426, 0.9397, 0.0543], ["Se", 0.7109, 0.608, 0.9905], ["Se", 0.707, 0.6054, 0.1152], ["W", 0.0432, 0.4389, 0.0535], ["Se", 0.7088, 0.1064, 0.9911], ["Se", 0.7081, 0.1048, 0.1166], ["O", 0.1587, 0.2783, 0.6184], ["Zn", 0.0885, 0.3667, 0.5109], ["Si", 0.3054, 0.0177, 0.6786], ["Si", 0.0534, 0.5645, 0.4377], ["O", 0.3938, 0.8079, 0.5013], ["O", 0.9108, 0.2462, 0.5364], ["O", 0.72, 0.1878, 0.6652], ["O", 0.2647, 0.4724, 0.5509], ["Si", 0.3976, 0.1478, 0.2641], ["O", 0.5672, 0.3048, 0.6505], ["Si", 0.6758, 0.7097, 0.6582], ["Si", 0.7098, 0.3208, 0.6707], ["O", 0.7366, 0.3528, 0.7292], ["O", 0.9451, 0.3707, 0.8897], ["Zn", 0.5866, 0.8675, 0.4792], ["O", 0.9971, 0.8298, 0.6391], ["O", 0.222, 0.5391, 0.3165], ["O", 0.0437, 0.2521, 0.709], ["O", 0.1701, 0.7891, 0.5473], ["O", 0.2488, 0.3518, 0.4082], ["O", 0.3243, 0.7078, 0.8086], ["O", 0.4708, 0.0959, 0.225], ["Zn", 0.0755, 0.3007, 0.875], ["Si", 0.7594, 0.1674, 0.5133], ["O", 0.0197, 0.3939, 0.6352], ["Si", 0.0296, 0.2618, 0.6494], ["Zn", 0.9388, 0.0846, 0.5291], ["Si", 0.691, 0.6094, 0.251], ["Si", 0.9201, 0.8362, 0.5891], ["O", 0.24, 0.4902, 0.8665], ["O", 0.5487, 0.4903, 0.8766], ["O", 0.7446, 0.1935, 0.4542], ["O", 0.5451, 0.7225, 0.6649], ["O", 0.8894, 0.9373, 0.3043], ["O", 0.1935, 0.8207, 0.8784], ["Zn", 0.9919, 0.1242, 0.3139], ["Si", 0.7425, 0.0661, 0.6502], ["Si", 0.134, 0.1978, 0.4264], ["Si", 0.9378, 0.4843, 0.8523], ["O", 0.6667, 0.2163, 0.5441], ["O", 0.498, 0.2253, 0.3106], ["O", 0.2497, 0.7825, 0.3084], ["O", 0.1839, 0.8735, 0.7018], ["O", 0.076, 0.498, 0.2342], ["O", 0.7993, 0.8356, 0.8798], ["Si", 0.3886, 0.6873, 0.6617], ["O", 0.3336, 0.3555, 0.3182], ["O", 0.4811, 0.3536, 0.3918], ["Si", 0.1887, 0.1356, 0.8282], ["O", 0.6818, 0.3047, 0.3789], ["O", 0.7646, 0.6666, 0.3042], ["O", 0.9995, 0.2515, 0.8091], ["O", 0.3776, 0.7706, 0.6146], ["O", 0.4192, 0.4021, 0.6071], ["O", 0.7384, 0.5094, 0.2252], ["O", 0.8238, 0.4453, 0.639], ["Si", 0.8898, 0.8903, 0.8308], ["O", 0.3876, 0.7346, 0.3793], ["Si", 0.0461, 0.7557, 0.6773], ["O", 0.6867, 0.5231, 0.7694], ["O", 0.4394, 0.1107, 0.4021], ["O", 0.8903, 0.8084, 0.386], ["O", 0.7949, 0.4075, 0.8238], ["O", 0.4913, 0.6707, 0.4618], ["O", 0.2628, 0.0163, 0.2846], ["O", 0.6874, 0.3834, 0.4731], ["O", 0.7346, 0.9793, 0.6996], ["Si", 0.6062, 0.314, 0.5247], ["Si", 0.6848, 0.379, 0.7814], ["O", 0.4094, 0.9843, 0.5639], ["O", 0.9896, 0.5365, 0.5617], ["O", 0.9145, 0.4319, 0.4227], ["O", 0.4827, 0.5746, 0.3723], ["Si", 0.3856, 0.4123, 0.374], ["O", 0.4308, 0.9948, 0.6615], ["Si", 0.5691, 0.4263, 0.6173], ["O", 0.6208, 0.9762, 0.6118], ["O", 0.528, 0.5175, 0.2544], ["O", 0.359, 0.7449, 0.7129], ["O", 0.2578, 0.0743, 0.6336], ["O", 0.0844, 0.2071, 0.4822], ["Zn", 0.3412, 0.1396, 0.5746], ["O", 0.7717, 0.8021, 0.6142], ["Si", 0.3126, 0.8809, 0.5186], ["Si", 0.8947, 0.8051, 0.3263], ["O", 0.921, 0.6727, 0.7169], ["O", 0.1888, 0.2067, 0.7751], ["Zn", 0.3699, 0.428, 0.8798], ["O", 0.4284, 0.9629, 0.7797], ["O", 0.5685, 0.8321, 0.7711], ["O", 0.2853, 0.9585, 0.4744], ["O", 0.0726, 0.6428, 0.6517], ["O", 0.3621, 0.2539, 0.2364], ["O", 0.7268, 0.0106, 0.5146], ["O", 0.8949, 0.1252, 0.6298], ["O", 0.941, 0.6052, 0.8846], ["Si", 0.9776, 0.5034, 0.6211], ["O", 0.2155, 0.4557, 0.7673], ["Si", 0.1071, 0.2898, 0.7652], ["Zn", 0.6765, 0.658, 0.8872], ["O", 0.7372, 0.7545, 0.7203], ["O", 0.1477, 0.524, 0.4702], ["Si", 0.7147, 0.8875, 0.7468], ["Si", 0.2135, 0.5463, 0.8144], ["Si", 0.8088, 0.6696, 0.7532], ["Si", 0.7574, 0.3318, 0.4319], ["Zn", 0.3293, 0.6124, 0.4988], ["Si", 0.0167, 0.6746, 0.5326], ["O", 0.3646, 0.1175, 0.7266], ["O", 0.908, 0.7151, 0.5529], ["Si", 0.4113, 0.0995, 0.7815], ["Si", 0.4621, 0.9349, 0.612], ["O", 0.4446, 0.2305, 0.5215], ["O", 0.5459, 0.2425, 0.7959], ["O", 0.0451, 0.0003, 0.8406], ["O", 0.8293, 0.9507, 0.7882], ["Si", 0.1471, 0.4331, 0.2695], ["Si", 0.289, 0.4245, 0.6046], ["O", 0.6484, 0.5593, 0.6532], ["Si", 0.2839, 0.0248, 0.4209], ["O", 0.2693, 0.431, 0.2367], ["Si", 0.2483, 0.6714, 0.3473], ["O", 0.2139, 0.1144, 0.4286], ["O", 0.0117, 0.6548, 0.4728], ["Zn", 0.8367, 0.9385, 0.3937], ["O", 0.6449, 0.4374, 0.5652], ["Si", 0.1859, 0.8801, 0.3187], ["O", 0.6448, 0.8554, 0.4039], ["O", 0.0675, 0.5402, 0.8158], ["Si", 0.4185, 0.8174, 0.767], ["O", 0.2172, 0.24, 0.8742], ["O", 0.8818, 0.761, 0.8007], ["Si", 0.5057, 0.7081, 0.4018], ["Si", 0.3767, 0.3928, 0.2598], ["O", 0.7253, 0.7404, 0.216], ["O", 0.0373, 0.2852, 0.286], ["O", 0.303, 0.5286, 0.6499], ["Si", 0.5231, 0.2485, 0.37], ["O", 0.2975, 0.0809, 0.8229], ["O", 0.0284, 0.8037, 0.304], ["O", 0.128, 0.6387, 0.3868], ["O", 0.0022, 0.1221, 0.3895], ["O", 0.2031, 0.9152, 0.378], ["O", 0.9885, 0.9748, 0.5608], ["H", 0.8263, 0.5243, 0.2345], ["H", 0.7741, 0.8254, 0.2339], ["H", 0.1282, 0.5949, 0.2316], ["H", 0.5598, 0.1637, 0.2144], ["H", 0.029, 0.6901, 0.8841], ["H", 0.2123, 0.9053, 0.8632], ["H", 0.9158, 0.3737, 0.9239], ["H", 0.2483, 0.7936, 0.8595]]}, "definitions": "The barrier for holes is the channel's valence edge less the insulator's, and that for electrons is the insulator's conduction edge less the channel's. By our own rule, the glass's valence edge passes over one filled level for every 20 anions, which in oxides usually puts it 0.2 to 0.7 eV under the highest, and with nitrogen can put it further. Its conduction edge passes over up to as many empty levels that are spread over fewer than ten atoms.", "run_times": ["r²SCAN and HSE06 on the channel in our DFT code, 2 runs (3 to 12 atoms): 24 to 45 s each on 16 vCPUs (AMD EPYC, Intel Xeon).", "melt, quench and vibrations of the glass with PET-MAD, 6 runs (112 atoms): 1,899 to 2,480 s each on 4 vCPUs (AMD EPYC).", "r²SCAN relaxation of the glass in our DFT code, 6 runs (112 atoms): 128 to 332 s each on 16 vCPUs (AMD EPYC).", "levels of the glass in our DFT code, once with HSE06 and twice with dielectric-dependent PBE0, 6 runs (112 atoms): 210 to 525 s each on 16 vCPUs (AMD EPYC, Intel Xeon).", "melt and quench of the film with PET-MAD, 16 runs (152 atoms): 908 to 1,952 s each on 4 vCPUs (AMD EPYC, Intel Xeon).", "relaxation of the sheet on the film with PET-MAD and D3, 16 runs (188 atoms): 293 to 1,693 s each on 4 vCPUs (AMD EPYC, Intel Xeon).", "r²SCAN+rVV10 relaxation of the stack in our DFT code, 16 runs (188 atoms): 81 to 198 s each on 16 vCPUs (AMD EPYC, Intel Xeon)."]}